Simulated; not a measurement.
{"formula": "YN", "space_group": "Fm-3m", "property": "point defect", "of": {"defect": "Pm on Y's site"}, "method": {"name": "HSE06 supercell at one k-point, with the atoms held where r²SCAN left them after a search in PBEsol, and corrected for its size, with the 4f electrons of Pm held in the core, as many as Pm³⁺ has", "program": "VASP 6.6.1, with our DFT code for the band gap and the permittivities, and pydefect 0.10.1 for the correction", "known_error": "This sort of defect wasn't checked systematically, but donors' levels deeper than 0.1 eV were 0.3 eV from measured ones on average, and anion vacancies' 0.5 eV; any level at which the 4f shell of Pm gains or loses an electron is missing, and so is any charge that needs one."}, "notes": ["VASP then ran HSE06 on one of the defect's structures and on the perfect cell, with the atoms held. Those are the states that were stable in r²SCAN or might become so, and the hybrid hasn't tested any other charge. The valence-band top is the perfect cell's highest level, moved by r²SCAN's step from its k-point to the true top, and the gap of 1.1 eV is HSE06's by our DFT code.", "The 4f electrons of Pm are held in the core, so any band edge, level or trapping that they would bring is left out.", "An electron that might trap itself beside it wasn't sought. Only the nearest neighbours are listed, so longer bonds may be left out."], "structure": {"cell": {"a": 4.896}, "sites": [["Y", "4a", 0, 0, 0], ["N", "4b", 0.5, 0.5, 0.5]], "relaxed_in": "r²SCAN", "starting_structure": "a measured one from the Crystallography Open Database"}, "values": {"host_band_gap_eV": 1.1, "stable_charges": [0], "transition_levels": []}, "ground_state": {"method": "r²SCAN", "program": "our DFT code", "energy_above_hull_meV_per_atom": 0, "magnetic_order": "none"}, "notes_on_the_results": {"notes": ["Charges from +2 to −2 were calculated, in a supercell of 54 atoms whose images lie 10.4 Å apart. There, at one mean-value k-point, away from Γ, VASP relaxed 14 defect structures with PBEsol, and then, with r²SCAN, the best at each charge that the defect held. A relaxation stops, often at its first step in the second functional, once it is predicted to gain under 4 meV more in the first or 8 meV in the second, and that gain is counted. One that runs out of steps may have up to 50 meV left. The size correction (after Kumagai and Oba) uses a static permittivity of 79.", "The defect is neutral at every Fermi level, with no level found in the gap. No positive state was found to be stable in the gap. No negative state was found to be stable in the gap.", "Counting from the valence-band top, the study from r²SCAN's energies, in the same gap, has no level in the gap.", "At a charge of 0, it has 6 N at 2.49 Å, where Y had 6 N at 2.45 Å.", "The remaining notes are on the crystal's structure and ground state.", "At its size, the gap in r²SCAN is typically 20 to 40% too narrow, by our tests, and can be under half the real one."]}, "run_times": {"this_property": ["Our DFT code, r²SCAN single point (2 atoms, 7×7×7 k-mesh): 4 s on 4 vCPUs (AMD EPYC).", "Our DFT code, HSE06 single point (2 atoms, 8×8×8 k-mesh): 4 s on 16 vCPUs (AMD EPYC).", "Our DFT code, r²SCAN single point with band energies (2 atoms, 9×9×9 k-mesh, bands at 4 k-points): 7 s on 4 vCPUs (Intel Xeon).", "Our DFT code, r²SCAN DFPT Γ-point phonons, permittivity and Born charges with their ground state (2 atoms, 9×9×9 k-mesh, 15×15×15 k-mesh for the density and further k-points of its own for the field's response): 22 s on 4 vCPUs (Intel Xeon).", "pydefect, finite-size charge corrections, 15 runs: 2 to 3 s each on 4 vCPUs, summing to 32 s.", "Its runs, timed or not, include those on the perfect crystal, and the semilocal search for the defect's structures."]}}